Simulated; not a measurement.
{"formula": "LuNbO4", "space_group": "I4_1/a", "property": "dielectric response", "method": {"name": "r²SCAN perturbation theory, at 0 K", "program": "dft", "known_error": "In our tests against measurements, in r²SCAN, electronic permittivities under 5, in transition metals' compounds, were typically 10% off (4 crystals), and static ones from 20 to 40 were 16% off (20, mostly measured at room temperature)."}, "notes": ["The indices and the reflectance, at normal incidence, hold well below the gap and above the vibrations, and the polarisability is by Clausius and Mossotti's relation. A single permittivity is a mean over directions, and the single index and the reflectance follow from the mean electronic permittivity. The principal indices are listed lowest first, and the birefringence is their spread.", "Tensors have x along a and y in the plane of a and b, and a Born tensor is that of the atom at its site's listed position, with a row for each direction of the field.", "The listed frequencies are harmonic, at Γ and transverse, with each degenerate set given once. Stability away from Γ wasn't calculated.", "The remaining notes are on the crystal's structure and ground state.", "In a wide-gap oxide of Ti, V, Nb, Ta, Mo or W, the gap in r²SCAN is typically 0 to 15% below the measured edge of absorption, by our tests."], "values": {"static_permittivity": 20.4, "electronic_permittivity": 4.59, "ionic_permittivity": 15.8, "refractive_index": 2.14, "principal_refractive_indices": [2.09, 2.168, 2.168], "birefringence": 0.078, "reflectance_below_the_gap": 0.132, "electronic_polarisability_Å3_per_formula_unit": 9.27, "static_permittivity_tensor": [[23.2, 0, 0], [0, 23.2, 0], [0, 0, 14.8]], "electronic_permittivity_tensor": [[4.7, 0, 0], [0, 4.7, 0], [0, 0, 4.37]], "born_charges_e": [{"site": "Lu", "mean": 4.24, "tensor": [[4.41, 0.26, 0], [-0.26, 4.41, 0], [0, 0, 3.89]]}, {"site": "Nb", "mean": 5.44, "tensor": [[5.57, -0.32, 0], [0.32, 5.57, 0], [0, 0, 5.16]]}, {"site": "O", "mean": -2.42, "tensor": [[-2.3, -0.86, 0.52], [-0.89, -2.69, 0.67], [0.39, 0.76, -2.26]]}], "infrared_active_frequencies_cm-1": [131, 133, 184, 208, 356, 465, 638, 641], "permittivity_that_each_adds": [0.04, 6.95, 2.58, 2.44, 1.07, 0.52, 1.75, 0.5], "other_optical_frequencies_cm-1": [106, 118, 165, 194, 239, 279, 317, 345, 365, 441, 466, 547, 701, 724, 795, 799], "highest_polar_longitudinal_frequency_cm-1": 826}, "measured": ["Measured on LuNbO4 (C2/c): static permittivity 17.4 (ceramic, microwave frequency (GHz))."], "structure": {"origin_choice": 2, "cell": {"a": 5.134, "c": 10.816}, "sites": [["Lu", "4a", 0, 0.25, 0.125], ["Nb", "4b", 0, 0.25, 0.625], ["O", "16f", 0.1828, 0.0024, 0.2845]], "relaxed_in": "r²SCAN", "starting_structure": "a guess, made by putting other elements into another crystal's structure, and relaxing or resizing it with learned potentials"}, "ground_state": {"method": "r²SCAN", "program": "dft", "energy_above_hull_meV_per_atom": 0, "magnetic_order": "none"}, "notes_on_the_results": {"notes": ["Of the 15.8 that the ions add to the mean permittivity, 6.95 comes from the vibration at 133 cm⁻¹ (kinetic energy 88% O and 11% Nb), 2.58 from that at 184 cm⁻¹ (45% Lu, 35% Nb and 19% O) and 2.44 from that at 208 cm⁻¹ (82% O and 18% Lu). The polar vibrations' mean frequency, weighted by what each adds and taken over inverse squares, is 171 cm⁻¹.", "The lowest optical vibration's kinetic energy is 45% Nb, 39% Lu and 17% O, and the highest one's 100% O.", "The structure's symmetry forbids piezoelectricity."]}, "run_times": {"this_property": ["r²SCAN DFPT Γ-point phonons, permittivity and Born charges with their ground state (12 atoms, 75 k-points, further k-points of its own for the field's response): 24 s on 16 vCPUs (AMD EPYC)."]}}